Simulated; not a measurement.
{"formula": "Rb2Ce3O6", "space_group": "C2/m", "property": "phonon spectrum", "method": {"name": "harmonic phonons by finite displacements in r²SCAN+U", "program": "The DFT code for the forces and phonopy 4.13 for the interpolation, with our own scripts for the force constants and sums", "known_error": "Our tests against measurement had no spectrum whose electrons changed their state."}, "notes": ["Wavevectors q are in the reciprocal axes of the conventional cell. After ≡ comes the shortest equivalent one.", "The remaining notes are on the crystal's structure and ground state.", "r²SCAN+U can choose the wrong magnetic order, or give one to a crystal that really has none."], "caution": "Some of these results are doubtful; see the notes after them.", "values": {"has_imaginary_modes": null, "highest_frequency_cm-1": null, "mean_frequency_cm-1": null, "zero_point_energy_meV_per_atom": null, "vibrational_entropy_J_per_K_mol_atoms": null, "isochoric_heat_capacity_J_per_K_mol_atoms": null}, "structure": {"cell": {"a": 6.286, "b": 10.877, "c": 6.919, "beta": 107.5}, "sites": [["Rb", "4g", 0, 0.1673, 0], ["Ce", "2c", 0, 0, 0.5], ["Ce", "4h", 0, 0.3345, 0.5], ["O", "4i", 0.2695, 0, 0.3342], ["O", "8j", 0.2173, 0.1712, 0.6665]], "relaxed_in": "r²SCAN+U (U = 1 eV on Ce)", "starting_structure": "a calculated one from the Alexandria database"}, "ground_state": {"method": "r²SCAN+U", "program": "dft", "energy_above_hull_meV_per_atom": 32, "magnetic_order": "ferromagnetic", "kind_of_order_is_decided_in_this_method": false}, "notes_on_the_results": {"notes": ["The spectrum isn't settled, since shifts of the atoms by about 0.003 Å changed the energy or the moments by more than harmonic forces allow.", "So the following numbers, which the forces give all the same, don't count as values. They may be far off, and show neither that the crystal is stable nor that it would distort. They were found by frozen waves at 6 distinct wavevectors, interpolated by phonopy from a superlattice that is at least 12 Å across. The lowest mode is 29 cm⁻¹ at q = (0, 0, 1/2).", "At Γ the optical modes are at 50, 57, 69, 83, 92, 94, 102, 119, 184, 185, 188, 191, 227, 235, 245, 254, 280, 287, 293, 296, 302, 305, 315, 321, 324, 332, 338, 344, 355 and 440 cm⁻¹. The whole spectrum's top is 450 cm⁻¹.", "On the zone's boundary, where a wave doubles the cell, the lowest mode at each point is 29 cm⁻¹ at q = (0, 0, 1/2), 39 cm⁻¹ at q = (1, 0, 0) ≡ (0, 1, 0), 40 cm⁻¹ at q = (1/2, 1/2, 0), 42 cm⁻¹ at q = (1/2, 1/2, 1/2) and 43 cm⁻¹ at q = (1, 0, 1/2) ≡ (0, 1, 1/2). The softest has 84% of its kinetic energy on Ce and 15% on O, and moves the atoms mostly along a. Ce moves furthest.", "The sums over the zone give a mean frequency of 215 cm⁻¹, a zero-point energy of 39.9 meV per atom, and at 298 K an entropy of 30.2 and a heat capacity of 22.4 J/(K·mol of atoms). The lowest gap in the spectrum runs from 205 to 227 cm⁻¹.", "The remaining notes are on the crystal's structure and ground state.", "One compound that might be among its lowest competing phases, Ce₁₆O₂₇ (from the Materials Project, space group P1, with 86 atoms in its primitive cell), went uncalculated, so the energy above the hull may be too low.", "The magnetic order is undecided, since the lowest states are too close to rank with confidence.", "The crystal comes out as a metal with its U, which suits insulators: a U favours moments, and an order of charges or orbitals that would open a gap can be missed."]}, "run_times": {"this_property": ["r²SCAN+U single point, 90 runs (spin-polarised): from 55 s (11 atoms, 256 k-points) to 28 min (22 atoms, 128 k-points) on 16 vCPUs, summing to 21 h.", "r²SCAN+U single point, with its SCF unconverged, 21 runs (22 atoms, 128 k-points, spin-polarised): 8.0 to 33 min each on 16 vCPUs, summing to 7.3 h.", "phonopy, phonon spectrum and thermal properties from given force constants (11 atoms): 2 s on 4 vCPUs (AMD EPYC).", "Together these used 458 vCPU-hours."]}}